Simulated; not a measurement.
{"formula": "C17H26N2O9", "space_group": "P1", "property": "effective masses", "method": {"name": "r²SCAN+rVV10 without spin–orbit coupling or phonons, as the bare bands' conductivity masses, averaged over each edge's carriers at 300 K", "program": "The DFT code and BoltzTraP2 26.3.1"}, "notes": ["A carrier's mass is the harmonic mean over directions.", "The distance to the next band is the least at one k-point, among the states within 0.1 eV of the edge.", "Values are capped at 50 mₑ. A heavier mass is only rough, and the interpolation's noise can make it far too light.", "Coordinates of k are in the reciprocal axes of the conventional cell.", "The remaining notes are on the crystal's structure and ground state.", "In a crystal of molecules, the gap in r²SCAN+rVV10 was typically 35 to 45% narrower than by G₀W₀ in our tests."], "values": {"electron_mass_mₑ": 14, "electron_masses_by_direction_mₑ": {"at 4° from the normal to the ac plane": 8.8, "at 6° from the normal to the ab plane": 14, "along a": 38}, "electron_density_of_states_mass_mₑ": 13, "effective_density_of_conduction_states_at_300_K_per_cm3": 1.2e+21, "conduction_bottom_at": "near k = (0.34, 0.44, 0.26)", "distance_to_the_next_conduction_band_eV": 0.01, "hole_mass_mₑ": 10, "hole_masses_by_direction_mₑ": {"along a": 3.5, "normal to the ac plane": "over 50", "normal to the ab plane": "over 50"}, "hole_density_of_states_mass_mₑ": 11, "effective_density_of_valence_states_at_300_K_per_cm3": 8.8e+20, "valence_top_at": "zone-boundary point k = (0.5, 0, 0)", "distance_to_the_next_valence_band_eV": 0.56}, "structure": {"cell": {"a": 4.906, "b": 9.18, "c": 10.424, "alpha": 87.7, "beta": 80.84, "gamma": 85.98}, "sites": [["C", "1a", 0, 0, 0], ["C", "1a", 0.0288, 0.7558, 0.6588], ["C", "1a", 0.1273, 0.8571, 0.7508], ["C", "1a", 0.1624, 0.7729, 0.8775], ["C", "1a", 0.2143, 0.8715, 0.9849], ["C", "1a", 0.2425, 0.162, 0.8237], ["C", "1a", 0.3076, 0.3582, 0.5043], ["C", "1a", 0.2916, 0.6219, 0.2667], ["C", "1a", 0.3847, 0.2513, 0.6064], ["C", "1a", 0.3945, 0.5368, 0.9043], ["C", "1a", 0.384, 0.7112, 0.1468], ["C", "1a", 0.6584, 0.4485, 0.8625], ["C", "1a", 0.7153, 0.9063, 0.378], ["C", "1a", 0.7808, 0.7986, 0.482], ["C", "1a", 0.8421, 0.187, 0.1577], ["C", "1a", 0.9251, 0.2981, 0.2434], ["C", "1a", 0.983, 0.0801, 0.8693], ["H", "1a", 0.0912, 0.3979, 0.5242], ["H", "1a", 0.1489, 0.2982, 0.235], ["H", "1a", 0.0674, 0.6226, 0.2896], ["H", "1a", 0.1861, 0.6692, 0.6276], ["H", "1a", 0.2476, 0.1166, 0.1082], ["H", "1a", 0.3534, 0.3068, 0.4103], ["H", "1a", 0.2783, 0.2339, 0.8993], ["H", "1a", 0.331, 0.8946, 0.7062], ["H", "1a", 0.4384, 0.4506, 0.5006], ["H", "1a", 0.4256, 0.0891, 0.7956], ["H", "1a", 0.378, 0.5105, 0.2496], ["H", "1a", 0.4271, 0.9052, 0.9644], ["H", "1a", 0.3783, 0.6615, 0.3481], ["H", "1a", 0.4916, 0.9304, 0.3915], ["H", "1a", 0.6414, 0.3874, 0.7766], ["H", "1a", 0.6946, 0.3722, 0.9415], ["H", "1a", 0.778, 0.8574, 0.2831], ["H", "1a", 0.8329, 0.5161, 0.8382], ["H", "1a", 0.8079, 0.1608, 0.8856], ["H", "1a", 0.7995, 0.9555, 0.0334], ["H", "1a", 0.8437, 0.4058, 0.2139], ["H", "1a", 0.8362, 0.7105, 0.7041], ["H", "1a", 0.8721, 0.0272, 0.6969], ["H", "1a", 0.8345, 0.2751, 0.3443], ["H", "1a", 0.8183, 1.0066, 0.3817], ["H", "1a", 0.9787, 0.7142, 0.9145], ["O", "1a", 0.193, 0.255, 0.7138], ["O", "1a", 0.2004, 0.4949, 0.9797], ["O", "1a", 0.1716, 0.7919, 0.1077], ["O", "1a", 0.3986, 0.6707, 0.8456], ["O", "1a", 0.5974, 0.1736, 0.5951], ["O", "1a", 0.5979, 0.1778, 0.1435], ["O", "1a", 0.6202, 0.7108, 0.0911], ["O", "1a", 0.6742, 0.6833, 0.5071], ["O", "1a", 0.9747, 0.8439, 0.5464], ["N", "1a", 0.0502, 0.0989, 0.0971], ["N", "1a", 0.917, 0.9758, 0.7798]], "relaxed_in": "r²SCAN+rVV10", "starting_structure": "a measured one from the Crystallography Open Database"}, "ground_state": {"method": "r²SCAN+rVV10", "program": "dft", "energy_above_hull_meV_per_atom": 171, "magnetic_order": "none"}, "notes_on_the_results": {"notes": ["The conduction band comes within 0.02 eV of its bottom at the zone-boundary point k = (0.5, 0.5, 0.5) too.", "The valence band comes within 0.02 eV of its top at the zone-boundary point k = (0.5, 0.5, 0.5) too.", "Holes, whose edge lies at the zone-boundary point k = (0.5, 0, 0): 3.45 mₑ along a, 4200 normal to the ac plane and 28000 normal to the ab plane, with a harmonic mean of 10.3. Their band comes within 0.02 eV of that edge at the zone-boundary point k = (0.5, 0.5, 0.5), where the gap counts as direct. Their density-of-states mass, with all bands and valleys, is 10.7 mₑ. At the edge's own wavevector, the next band lies 0.56 eV lower. Among the states within 0.1 eV of the edge, that vertical distance is no smaller.", "The remaining notes are on the crystal's structure and ground state.", "Its volume ends 11% smaller than in the measured structure from which it began. The calculation leaves out thermal and zero-point expansion."], "on_the_method": {"known_error": "We have no test on crystals of molecules or on bands as narrow as its electrons' and holes', whose masses depend strongly on the functional, and whose real carriers often hop as small polarons."}}, "run_times": {"this_property": ["r²SCAN+rVV10 single point with band energies, 5 runs (54 atoms, 24 k-points): from 7 s (bands at 2 k-points) to 1.8 min (bands at 320 k-points) on 16 vCPUs, summing to 4.0 min.", "BoltzTraP2, band interpolation and Boltzmann transport (54 atoms, 5 bands, 325 irreducible k-points): 3 s on 4 vCPUs (Intel Xeon).", "Together these used 64 vCPU-minutes."]}}